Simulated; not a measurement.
{"formula": "Cs2SO4", "space_group": "Pnma", "property": "relaxed structure and ground state", "method": {"name": "r²SCAN+D4", "program": "dft", "in_general": "The crystal is relaxed with density functional theory in a plane-wave PAW code, using r²SCAN+D4, with spin. That is r²SCAN, a meta-GGA functional, with the D4 correction for dispersion forces. DFT starts from a learned potential's guess (PET-MAD or PET-OMat) where that lies near the starting structure, and from the starting structure too where the guess goes far. A few collinear magnetic orders are tried wherever a moment survives, and the relaxation keeps the starting symmetry unless such an order lowers it. All this is at 0 K, for perfectly ordered crystals, without zero-point energy, spin–orbit coupling or a Hubbard U. D4 adds an attraction between pairs of atoms, whose strength goes by their elements, their numbers of neighbours and their estimated charges, and a term for triples. For many elements the pairs' strength can change abruptly with the number of neighbours, which put steps of up to 40 meV per atom in the energies of their measured crystals as we scaled the cells. Such steps turned up with Be, Na, Mg, K, Ca, Cr, Mn, Fe, Co, Ni, Rb, Sr, Tc, Ru, Pd, In, Sn, Cs, Ba, Eu, Re, Os, Tl and Pb, though seldom with some of them. Smaller ones, of up to about 7 meV per atom, also turned up with some of the other elements, most often Mo and W."}, "notes": ["The dispersion term of r²SCAN+D4 can change abruptly with an atom's number of neighbours. As we scaled measured crystals' cells, this put steps of up to 5 meV per atom in the energies of some with Cs. We didn't check this crystal or its elements' references for such a step. One could make its cell and energy wrong."], "values": {"volume_Å3_per_atom": 19.99, "density_g_per_cm3": 4.29, "formation_energy_eV_per_atom": -2.073, "band_gap_eV": 6.13, "least_direct_gap_eV": 6.15, "magnetic_order": "none"}, "structure": {"cell": {"a": 8.228, "b": 6.236, "c": 10.911}, "sites": [["Cs", "4c", 0.013, 0.25, 0.1986], ["Cs", "4c", 0.3258, 0.25, 0.9084], ["S", "4c", 0.2584, 0.25, 0.5827], ["O", "4c", 0.2025, 0.25, 0.4529], ["O", "4c", 0.4383, 0.25, 0.5884], ["O", "8d", 0.1939, 0.0554, 0.6449]], "relaxed_in": "r²SCAN+D4", "starting_structure": "a measured one from the Crystallography Open Database", "before_relaxation": {"space_group": "Pnma", "cell": {"a": 8.239, "b": 6.256, "c": 10.937}, "sites": [["Cs", "4c", 0.0112, 0.25, 0.2015], ["Cs", "4c", 0.323, 0.25, 0.9094], ["S", "4c", 0.2594, 0.25, 0.5827], ["O", "4c", 0.2023, 0.25, 0.4546], ["O", "4c", 0.4374, 0.25, 0.5867], ["O", "8d", 0.1961, 0.0576, 0.6446]]}}, "measured": ["Measured at an unlisted temperature: a = 8.239 Å, b = 6.256 Å and c = 10.937 Å (Weber et al., Journal of Physics: Condensed Matter 1, 8543, 1989; COD 1530987). The relaxed volume is 0.7% smaller. In the measured cell, the relaxed fractional coordinates put every atom within 0.04 Å of its measured place."], "notes_on_the_results": {"notes": ["Relaxed Cs₂SO₄: space group Pnma, 28 atoms in the primitive cell, 19.99 Å³ per atom, 4.29 g/cm³", "Neighbours: Cs1 has 9 O at 3.04 to 3.37 Å. Cs2 has 11 O at 3.16 to 3.61 Å [2 more O at 4.28 Å]. S has 4 O (1 at 1.48 and 3 at 1.49 Å). O1 has 1 S at 1.49 Å and 5 Cs at 3.04 to 3.45 Å. O2 has 1 S at 1.48 Å and 5 Cs (2 at 3.19, 2 at 3.37 and 1 at 3.61 Å). O3 has 1 S at 1.49 Å and 5 Cs at 3.07 to 3.31 Å. The shortest Cs–S distance is 3.56 Å.", "Formation energy: −2.073 eV per atom, from bcc Cs (space group Im-3m), orthorhombic S₈ (space group Fddd) and O₂ molecules.", "Magnetism: no moments survive from a start with parallel spins.", "Band gap (r²SCAN+D4): 6.13 eV, indirect, from a point near k = (0, 0.25, 0) to Γ. At their nearest, the two edges' k-points lie 0.25 Å⁻¹ apart. The least direct gap is 6.15 eV, at Γ. Here k is in the reciprocal axes of the conventional cell."]}, "run_times": {"this_calculation": ["r²SCAN+D4 single point (28 atoms, 24 k-points, spin-polarised): 90 s on 4 vCPUs (AMD EPYC).", "r²SCAN+D4 single point (28 atoms, 72 k-points): 7 s on 16 vCPUs (AMD EPYC).", "r²SCAN+D4 relaxation (28 atoms, 24 k-points, 5 steps): 57 s on 16 vCPUs (Intel Xeon).", "r²SCAN+D4 single point with band energies, 2 runs (28 atoms, 24 k-points): 6 s (bands at 11 k-points) and 12 s (bands at 43 k-points) on 16 vCPUs (AMD EPYC).", "Together these used 28 vCPU-minutes."]}}